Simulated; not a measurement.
{"formula": "Nb4Ru7Ge6", "space_group": "Im-3m", "property": "optical response and colour of a metal", "method": {"name": "r²SCAN", "program": "dft", "known_error": "In our tests on 21 metals, its reflectance near 633 nm missed the measured one by 4 percentage points in the median, but by 19 to 28 in copper, TiN and AuAl₂, and in an earlier test by 38 in VN."}, "notes": ["The spectrum is that of independent particles, without local fields or spin–orbit coupling. The free electrons' damping isn't calculated, but taken as 0.1 eV. The transitions between bands are smeared by 0.1 eV, and their lifetimes, which would smooth peaks and dips, are left out.", "A reflectance is a flat surface's at normal incidence, and the colour is that of its mirror reflection in daylight. They and ε are means over polarisations. The film is free-standing and has that mean ε, and the sunlight is AM1.5G. The sphere is far smaller than the wavelength, and a value for a range is a mean over photon energy. The dip is the lowest clear local minimum from 390 to 750 nm, and its place is only rough.", "The lowest plasmon is taken as the first energy at which ε₁ rises through zero with an ε₂ under 2, or under 5 if that zero is sharp. The strongest peak of energy loss can lie far higher. Over 8 eV ε₁ often grazes zero, so the plasmon can be many eV wide, and another zero could have counted. Its energy hasn't been tested against measurement."], "structure": {"cell": {"a": 8.008}, "sites": [["Nb", "8c", 0.25, 0.25, 0.25], ["Ru", "2a", 0, 0, 0], ["Ru", "12d", 0.25, 0, 0.5], ["Ge", "12e", 0.3083, 0, 0]], "relaxed_in": "r²SCAN", "starting_structure": "a calculated one from the Alexandria database"}, "values": {"unscreened_plasma_energy_of_free_electrons_eV": 1.88, "lowest_plasmon_eV": 21.53, "interband_onset_eV": null, "reflectance_percent": {"450 nm": 55, "550 nm": 60, "633 nm": 61, "650 nm": 61}, "permittivity_at_633_nm": {"ε1": 7.6, "ε2": 38}, "dip_in_reflectance": {"wavelength_nm": 440, "reflectance_percent": 55}, "interband_ε2": {"0.5 eV": 31, "0.75 eV": 44, "1 eV": 30, "1.25 eV": 34, "1.5 eV": 39, "2 eV": 38, "3 eV": 27, "5 eV": 11}, "colour_CIELAB": {"L*": 82, "a*": 0, "b*": 4, "C*": 4}, "sunlight_absorbed_by_an_opaque_piece_percent": 41, "daylight_through_a_10_nm_film_percent": 13, "absorption_of_a_small_sphere_in_water_um2_per_um3": {"400 to 700 nm": 8.8, "700 to 1350 nm": 2.5}, "mean_interband_ε2_from_800_to_2500_nm": 35}, "ground_state": {"method": "r²SCAN", "program": "dft", "energy_above_hull_meV_per_atom": 106, "magnetic_order": "none"}, "notes_on_the_results": {"notes": ["The mean ε₁ first rises through zero at 0.17 eV, but with an ε₂ of 144 that is too damped to count as a plasmon. The lowest zero that is sharp, or has little loss, is the plasmon at 21.53 eV.", "Up to 8 eV, the mean ε₂ of the transitions between bands has local peaks of 47 at 0.8 eV and 43 at 1.6 eV. It is already over 1 at 0.3 eV, the lowest energy that is looked at, so no onset is given. A clear window, in which it stays under 1 just above the plasmon, is looked for only where the plasmon lies under 5 eV.", "The absorption of a small sphere of it in water has no strong, clear peak between 0.5 and 5 eV, but rises to 48 μm² per μm³ by 5 eV. The sphere's plasmon needs ε₁ near −3.5 and a small ε₂."]}, "run_times": {"this_property": ["r²SCAN single point with independent-particle optics (17 atoms, 7×7×7 k-mesh, 261 bands, k·p interpolation between the k-points): 55 s on 4 vCPUs (AMD EPYC)."]}}